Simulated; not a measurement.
{"material": "Pm-3m TiTc(100) on Pm-3m LaSn₃(100)", "family": "joints between two conductors", "design": {"substrate": "LaSn3", "film": "TiTc", "fit": 1}, "method": "One abrupt interface between two stoichiometric slabs in vacuum, at 0 K, with the film strained to the substrate. Indices are on the axes of each space group's standard setting. Each crystal was relaxed beforehand in r²SCAN+rVV10 in VASP. The learned potential PET-MAD ranked its faces and endings, and with D3 chose the arrangement, and but for magnetic metals and some other magnets set the film's thinning and inner displacements and each slab's far face, which DFT holds as they are. r²SCAN+rVV10 in our DFT code (PAW, 480 eV, dipole correction) relaxed up to 6 Å on each side of the interface, and the same atoms of each slab alone, for up to three pairs of endings. The values are those of the pair with the highest work of separation less the cost of its two cuts, which is the potential's less what the bare slabs gain in DFT.", "check_against_measurements": {"summary": "The works were compared with published values for 30 pairs. The 6 pairs of solid elements, whose values rest on estimated surface energies, were 0.27 J/m² off (root mean square), but the 24 of a metal on a carbide, nitride or boride, mostly measured as liquid drops and then raised by 28% (the median by which the solid metals' calculated surface energies exceed their liquids' measured surface tensions), were 1.3 J/m² too high on average, and their differences hardly beat predicting none (1.15 against 1.26 J/m²). The work functions of 41 faces, nearly all of elements, were 0.31 eV off, and 0.11 eV too low on average. Works between other compounds, and the distance, are unchecked. About a fifth of the library was added after this comparison: most of its magnets, ordered alloys and semimetals, every crystal of over 24 atoms, and those with Pr, Nd or a noble gas.", "properties": {"work of separation": {"bar": "missed, with an error in a change of 1.18 J/m², against a bar of 0.45 and 1.44 for predicting no change", "least_change_taken_as_resolved": "1.45 J/m²"}, "contact potential": {"bar": "missed, with an error in a change of 0.41 eV, against a bar of 0.30 and 0.82 for predicting no change", "least_change_taken_as_resolved": "0.45 eV"}}}, "warnings": ["Nothing tests how far the two crystals would react in time, or whether this interface could be grown. Other faces, endings or oxygen contents can give very different values."], "substrate": {"formula": "LaSn3", "space_group": "Pm-3m", "lattice_lengths_A": [4.781, 4.781, 4.781], "face": "(100)", "cells_in_the_ending": 1, "outer_planes_before_relaxing": "Sn₂, LaSn at 2.4 Å", "on_the_relaxed_bare_face": "each element's outermost atom lies at a depth of 0.0 Å for Sn and 2.6 Å for La", "bare_work_function_eV": 4.46}, "film": {"formula": "TiTc", "space_group": "Pm-3m", "lattice_lengths_A": [3.088, 3.088, 3.088], "face": "(100)", "cells_in_the_ending": 1, "outer_planes_before_relaxing": "Tc, Ti at 1.5 Å", "on_the_relaxed_bare_face": "each element's outermost atom lies at a depth of 0.0 Å for Tc and 1.5 Å for Ti", "note": "The lattice lengths are the unstrained crystal's, and the bare levels the strained film's.", "bare_work_function_eV": 4.36}, "fit": "5 cells of TiTc(100) on 2 of LaSn₃(100), with [02-1] along [011], in 45.7 Å² and 64 atoms; the film is strained by −2.1% and −2.1% in the plane and +1.7% along its normal", "values": {"work_of_separation_J_per_m2": 3.74, "shortest_distance_across_A": 2.68, "contact_potential_eV": -0.1}, "standard_errors": {}, "definitions": {"work_of_separation_J_per_m2": "The energy to part the interface into two relaxed slabs, with the film still strained.", "shortest_distance_across_A": "The shortest distance between an atom of the substrate and one of the film.", "contact_potential_eV": "The film's work function less the substrate's, on the bare faces that join."}, "search": ["the learned potential PET-MAD, with D3's dispersion, relaxed 32 placings of 4 pairs of endings, and has a work of separation of 3.80 J/m² for this one", "LaSn₃ ends, before relaxing and in one cell of its face, in Sn₂, LaSn at 2.4 Å", "TiTc ends, before relaxing and in one cell of its face, in Tc, Ti at 1.5 Å"], "other_endings": ["in the same DFT with LaSn₃ ending in LaSn, Sn₂ at 2.4 Å, which ranks 0.75 J/m² behind: contact potential +1.02 eV and work of separation 2.98 J/m², with a bare work function of 3.35 eV for LaSn₃ and Tc–La nearest across (its joined cell's furthest atom, of Sn, moved 0.94 Å)", "in the same DFT with TiTc ending in Ti, Tc at 1.5 Å, which ranks 1.15 J/m² behind: contact potential −0.95 eV and work of separation 2.77 J/m², with a bare work function of 3.51 eV for TiTc and Ti–Sn nearest across (its joined cell's furthest atom, of Sn, moved 0.95 Å)"], "bonding": "shortest distance across 2.68 Å (Tc–Sn, the film's atom first); contacts within 1.17 times their covalent radii and 0.7 Å of both atoms' shortest: Tc–Sn 35.0 per nm² at 2.68–2.94 Å, Ti–Sn 8.7 per nm² at 3.26–3.27 Å", "structure": {"cell_A": [[4.781, 4.781, 0.0], [-4.781, 4.781, 0.0], [0.0, 0.0, 38.4]], "symbols": "La Sn Sn Sn La Sn Sn Sn La Sn Sn Sn La Sn Sn Sn La Sn Sn Sn La Sn Sn Sn Ti Tc Ti Tc Ti Tc Ti Tc Ti Tc Ti Tc Ti Tc Ti Tc Ti Tc Ti Tc Ti Tc Ti Tc Ti Tc Ti Tc Ti Tc Ti Tc Ti Tc Ti Tc Ti Tc Ti Tc", "substrate_atoms": 24, "positions_from_the_learned_potential_A": [[4.77, 4.78, 7.13], [2.38, 2.39, 7.13], [0.0, 2.39, 9.39], [-2.39, 4.79, 9.39], [0.0, 0.0, 11.73], [2.39, 2.39, 11.73], [0.0, 2.39, 14.12], [-2.39, 4.78, 14.12], [4.77, 4.79, 16.84], [-2.39, 7.17, 16.23], [0.88, 2.73, 18.85], [-2.06, 3.9, 18.86], [-0.01, 4.78, 7.13], [2.38, 7.17, 7.13], [0.0, 7.17, 9.39], [2.39, 4.79, 9.39], [0.0, 4.78, 11.73], [2.39, 7.17, 11.73], [0.0, 7.17, 14.12], [2.39, 4.78, 14.12], [0.0, 4.78, 16.36], [-2.39, 2.4, 16.23], [-0.89, 6.84, 18.85], [2.05, 5.67, 18.85], [-0.96, 6.69, 31.27], [-0.01, 4.78, 29.94], [-0.96, 6.69, 28.31], [-0.01, 4.78, 26.78], [-0.97, 6.69, 25.21], [-0.01, 4.78, 23.63], [-0.97, 6.67, 22.08], [-0.0, 4.78, 20.45], [1.91, 5.73, 31.27], [2.86, 3.82, 29.94], [1.91, 5.74, 28.31], [2.86, 3.83, 26.78], [1.9, 5.74, 25.21], [2.86, 3.82, 23.65], [1.89, 5.74, 22.08], [2.91, 3.83, 20.6], [-1.91, 3.82, 31.27], [-0.96, 1.91, 29.94], [-1.92, 3.83, 28.31], [-0.96, 1.91, 26.78], [-1.92, 3.82, 25.21], [-0.96, 1.91, 23.65], [-1.9, 3.82, 22.08], [-0.96, 1.87, 20.6], [0.95, 2.87, 31.27], [-2.87, 5.74, 29.94], [0.95, 2.87, 28.31], [-2.88, 5.74, 26.78], [0.95, 2.87, 25.21], [-2.88, 5.74, 23.65], [0.96, 2.89, 22.08], [-2.91, 5.74, 20.61], [-0.0, 9.56, 31.27], [0.95, 7.65, 29.94], [4.77, 4.78, 28.31], [0.95, 7.65, 26.78], [4.77, 4.78, 25.22], [0.95, 7.65, 23.65], [4.78, 4.78, 22.12], [0.95, 7.69, 20.61]], "relaxed_positions_A": [[4.77, 4.78, 7.13], [2.38, 2.39, 7.13], [0.0, 2.39, 9.39], [-2.39, 4.79, 9.39], [0.0, 0.0, 11.73], [2.39, 2.39, 11.73], [0.0, 2.39, 14.12], [-2.39, 4.78, 14.12], [4.78, 4.78, 16.99], [-2.39, 7.17, 16.26], [0.87, 2.73, 18.98], [-2.06, 3.91, 18.97], [-0.01, 4.78, 7.13], [2.38, 7.17, 7.13], [0.0, 7.17, 9.39], [2.39, 4.79, 9.39], [0.0, 4.78, 11.73], [2.39, 7.17, 11.73], [0.0, 7.17, 14.12], [2.39, 4.78, 14.12], [-0.0, 4.78, 16.4], [-2.39, 2.39, 16.26], [-0.87, 6.83, 18.98], [2.05, 5.65, 18.98], [-0.95, 6.69, 31.44], [-0.0, 4.78, 30.11], [-0.96, 6.69, 28.48], [-0.0, 4.78, 26.95], [-0.96, 6.69, 25.37], [-0.0, 4.78, 23.79], [-0.95, 6.69, 22.24], [-0.0, 4.78, 20.6], [1.92, 5.73, 31.44], [2.87, 3.82, 30.11], [1.91, 5.74, 28.48], [2.87, 3.82, 26.95], [1.91, 5.74, 25.37], [2.86, 3.82, 23.82], [1.9, 5.73, 22.24], [2.95, 3.82, 20.74], [-1.91, 3.82, 31.44], [-0.96, 1.91, 30.11], [-1.91, 3.83, 28.48], [-0.96, 1.91, 26.95], [-1.91, 3.83, 25.37], [-0.96, 1.92, 23.82], [-1.91, 3.83, 22.24], [-0.96, 1.83, 20.74], [0.96, 2.87, 31.44], [-2.87, 5.74, 30.11], [0.95, 2.87, 28.48], [-2.87, 5.74, 26.95], [0.95, 2.87, 25.37], [-2.87, 5.74, 23.82], [0.95, 2.88, 22.24], [-2.96, 5.74, 20.74], [0.0, 9.56, 31.44], [0.96, 7.65, 30.11], [4.78, 4.78, 28.48], [0.95, 7.65, 26.95], [4.78, 4.78, 25.39], [0.96, 7.65, 23.82], [4.78, 4.78, 22.33], [0.96, 7.73, 20.74]], "largest_force_eV_per_A": 0.039}, "run_times": ["structure search with the learned potential PET-MAD and D3 (64 atoms): 481 s on 16 vCPUs (AMD EPYC).", "r²SCAN+rVV10 relaxation of a slab in our DFT code, 7 runs (24 to 64 atoms): 65 to 566 s each on 16 vCPUs (AMD EPYC, Intel Xeon).", "r²SCAN+rVV10 single point of a slab in our DFT code, 7 runs (24 to 64 atoms): 25 to 256 s each on 16 vCPUs (AMD EPYC)."]}